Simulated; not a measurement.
{"formula": "Ba2InV3O11", "space_group": "P2_1/c", "property": "relaxed structure and formation energy", "method": {"name": "r²SCAN", "program": "dft", "known_error": "On oxides and halides in our tests, it missed measured formation enthalpies by 0.07 eV per atom and volumes by 1% on average. Its competing phases and elements may have used any of our builds. Put on one zero, their energies agreed within 0.13 meV per atom in nine of ten, but about one magnetic run in fifty ended in another state."}, "notes": ["DFT took every step of the relaxation. No distortion of lower symmetry was looked for, except any that an order of spins or orbitals brings, so the crystal may be unstable against one.", "The hull is built from a list of measured and predicted phases of these elements, in the same method. Most of those were relaxed by a learned potential and then loosely by DFT, which in a few left the potential's cell as it was.", "In our tests the cohesive energies of 22 transition metals missed by 0.4 eV per atom on average, and a compound carries its elements' errors in proportion.", "A label such as Ba1 counts that element's sites, in the structure's order.", "The formation energy is relative to bcc Ba, tetragonal In, bcc V and O₂ molecules.", "Our list of phases has no other structure of this formula, so none was compared.", "The relaxed crystal is itself among the listed phases, one from the Materials Project.", "In our tests on thirteen oxides of pentavalent V, the gap in r²SCAN was from 13% narrower than the measured one to 30% wider, and more often wider."], "caution": "Some of these results are doubtful; see the notes after them.", "values": {"formation_energy_eV_per_atom": -2.762, "energy_above_hull_meV_per_atom": 16, "cohesive_energy_eV_per_atom": 5.81, "band_gap_eV": 3.55, "gap_is_direct": false, "least_direct_gap_eV": 3.58, "density_g_per_cm3": 4.72, "volume_Å3_per_atom": 14.88, "magnetic_order": "none", "dimensions_of_bonding": 3, "is_polar": false, "nearest_neighbours_Å": {"V–O": 1.64, "In–O": 2.07, "Ba–O": 2.55}, "neighbours": {"Ba1": "11 O at 2.78 to 3.10 Å", "Ba2": "10 O at 2.55 to 3.14 Å [2 more O at 3.49 to 3.50 Å]", "In": "6 O at 2.07 to 2.41 Å [InO₆ octahedron, uneven bonds, angles 71 to 115°]", "V1, V2 and V3": "4 O at 1.64 to 1.79 Å [VO₄ tetrahedron, angles 106 to 117°]", "O1, O2, O3 and O4": "1 V at 1.66 to 1.67 Å and 3 Ba at 2.72 to 2.97 Å", "O5": "2 V at 1.78 Å (160° apart) and 2 Ba at 3.09 and 3.10 Å", "O6": "1 V at 1.67 Å and 2 Ba at 2.76 and 2.87 Å", "O7 and O8": "1 V at 1.71 Å, 1 In at 2.07 Å (V–O–In 152 to 153°) and 1 Ba at 3.06 to 3.10 Å", "O9": "1 V at 1.64 Å and 1 Ba at 2.55 Å", "O10 and O11": "1 V at 1.78 to 1.79 Å, 2 In at 2.28 to 2.41 Å and 1 Ba at 3.10 to 3.14 Å"}, "shortest_distances_of_other_pairs_Å": {"In–V": 3.44, "V–V": 3.51, "Ba–V": 3.52, "In–In": 3.79}, "lowest_mixture_of_other_formulas": [{"formula": "Ba2V2O7", "space_group": "P-1", "share_of_atoms": 0.647, "formation_energy_eV_per_atom": -3.049, "structure_is_from": "the Materials Project"}, {"formula": "InVO4", "space_group": "Cmcm", "share_of_atoms": 0.353, "formation_energy_eV_per_atom": -2.281, "structure_is_from": "the Materials Project"}], "energy_above_that_mixture_meV_per_atom": 16, "lower_form_from_a_second_start": {"space_group": "P2_1/c", "cell": {"a": 12.214, "b": 7.71, "c": 11.035, "beta": 105.06}, "sites": [["Ba", "4e", 0.0539, 0.239, 0.3938], ["Ba", "4e", 0.28, 0.7337, 0.9549], ["In", "4e", 0.482, 0.5051, 0.7346], ["V", "4e", 0.1809, 0.0103, 0.1766], ["V", "4e", 0.2021, 0.0294, 0.6848], ["V", "4e", 0.4125, 0.2567, 0.9741], ["O", "4e", 0.1052, 0.5634, 0.7726], ["O", "4e", 0.1279, 0.5598, 0.0502], ["O", "4e", 0.1167, 0.5619, 0.5345], ["O", "4e", 0.1425, 0.5397, 0.2947], ["O", "4e", 0.1733, 0.2573, 0.6666], ["O", "4e", 0.287, 0.146, 0.4394], ["O", "4e", 0.3112, 0.5837, 0.7207], ["O", "4e", 0.3403, 0.5391, 0.2215], ["O", "4e", 0.4018, 0.055, 1.0374], ["O", "4e", 0.4736, 0.2421, 0.3414], ["O", "4e", 0.505, 0.1359, 0.5909]]}}, "structure": {"cell": {"a": 12.111, "b": 7.576, "c": 11.341, "beta": 103.51}, "sites": [["Ba", "4e", 0.0572, 0.2476, 0.3897], ["Ba", "4e", 0.2771, 0.7186, 0.9438], ["In", "4e", 0.4986, 0.5004, 0.7432], ["V", "4e", 0.1869, 0.0192, 0.1713], ["V", "4e", 0.1894, 0.0181, 0.6736], ["V", "4e", 0.4081, 0.2306, 0.9772], ["O", "4e", 0.1132, 0.561, 0.7667], ["O", "4e", 0.1164, 0.5639, 0.0419], ["O", "4e", 0.1263, 0.5571, 0.5344], ["O", "4e", 0.1296, 0.5595, 0.2803], ["O", "4e", 0.1625, 0.2493, 0.666], ["O", "4e", 0.2914, 0.1444, 0.448], ["O", "4e", 0.3257, 0.5462, 0.7168], ["O", "4e", 0.3285, 0.5452, 0.1981], ["O", "4e", 0.3714, 0.0216, 0.9705], ["O", "4e", 0.4889, 0.236, 0.366], ["O", "4e", 0.4907, 0.2326, 0.6271]], "relaxed_in": "r²SCAN", "before_relaxation": {"source": "a calculated one from the Materials Project", "space_group": "P2_1/c", "cell": {"a": 12.281, "b": 7.707, "c": 11.601, "beta": 103.49}, "sites": [["Ba", "4e", 0.0576, 0.2472, 0.3901], ["Ba", "4e", 0.2756, 0.7256, 0.9437], ["In", "4e", 0.4987, 0.5082, 0.7482], ["V", "4e", 0.187, 0.0186, 0.1719], ["V", "4e", 0.1906, 0.0176, 0.6736], ["V", "4e", 0.4062, 0.2365, 0.9745], ["O", "4e", 0.1123, 0.5619, 0.7667], ["O", "4e", 0.117, 0.5653, 0.0425], ["O", "4e", 0.1248, 0.5553, 0.5345], ["O", "4e", 0.1296, 0.5586, 0.2803], ["O", "4e", 0.1656, 0.2492, 0.6669], ["O", "4e", 0.2885, 0.1382, 0.446], ["O", "4e", 0.3256, 0.552, 0.7146], ["O", "4e", 0.3302, 0.5482, 0.2002], ["O", "4e", 0.3678, 0.0274, 0.9703], ["O", "4e", 0.4861, 0.2352, 0.3612], ["O", "4e", 0.4913, 0.2248, 0.6217]]}}, "notes_on_the_results": {"notes": ["Through its 11 O, Ba1 shares a face with 1 Ba, edges with 7 Ba and 6 V, and corners with 2 Ba and 1 V. Through its 10 O, Ba2 shares a face with 1 Ba, edges with 3 Ba, 2 In and 3 V, and corners with 2 In and 4 V. Through its 6 O, In shares edges with 2 Ba and 2 In, and corners with 2 Ba and 6 V. Through their 4 O, V1 and V2 each share edges with 4 Ba, and corners with 1 Ba, 1 In and 1 V (V–O–V 160°). Through its 4 O, V3 shares an edge with 1 Ba, and corners with 3 Ba and 4 In.", "Started from a learned potential's guess instead, DFT relaxes the crystal into another form, with space group P2_1/c and 14.76 Å³ per atom, which is 17 meV per atom lower, and which the energy above the hull doesn't count.", "Neighbours in that form: Ba1 has 11 O at 2.76 to 3.21 Å. Ba2 has 12 O at 2.71 to 3.35 Å [1 more O at 3.97 Å]. In has 6 O at 2.12 to 2.26 Å [InO₆ octahedron, angles 77 to 111°]. V1, V2 and V3 have 4 O at 1.66 to 1.81 Å [VO₄ tetrahedron, angles 104 to 119°]. O1, O2, O3 and O4 have 1 V at 1.66 to 1.68 Å and 3 Ba at 2.71 to 3.14 Å. O5 has 2 V at 1.79 and 1.80 Å (165° apart) and 2 Ba at 2.99 and 3.21 Å. O6 has 1 V at 1.66 Å and 2 Ba at 2.85 and 2.94 Å. O7 and O8 have 1 V at 1.70 to 1.71 Å, 1 In at 2.12 to 2.14 Å (V–O–In 136 to 153°) and 2 Ba at 2.95 to 3.35 Å. O9 and O11 have 1 V at 1.69 to 1.72 Å, 1 In at 2.14 to 2.19 Å (V–O–In 122 to 142°) and 1 Ba at 2.90 to 2.91 Å. O10 has 1 V at 1.81 Å, 2 In at 2.24 and 2.26 Å and 1 Ba at 3.26 Å. The shortest In–V distance is 3.43 Å, Ba–V 3.47 Å, V–V 3.56 Å, In–In 3.89 Å and Ba–In 3.96 Å.", "The other values and the later notes are of the crystal, and not of that form.", "No moments survive from a start with parallel spins.", "The band gap is indirect, from the zone-boundary point k = (0.5, 0.5, −0.5) to the zone-boundary point k = (0.5, 0, 0). The least direct gap lies at the zone-boundary point k = (0.5, 0, 0). Here k is in the reciprocal axes of the conventional cell."]}, "run_times": {"relaxation_and_ground_state": ["The learned potential PET-OMat, first guess at the structure, which DFT may not use (68 atoms): 15 s on 4 vCPUs (Intel Xeon).", "r²SCAN single point, 3 runs (68 atoms): from 31 s to 50 s (both of those: 12 k-points, spin-polarised) on 16 vCPUs (Intel Xeon), summing to 1.9 min.", "r²SCAN single point (68 atoms, 36 k-points): 3 s on one H100 GPU.", "r²SCAN relaxation, 2 runs (68 atoms): 39 s (8 k-points, 8 steps) and 74 s (12 k-points, 13 steps) on 16 vCPUs (AMD EPYC).", "r²SCAN relaxation, 2 runs (68 atoms, 12 k-points): 45 s (2 steps) and 71 s (6 steps) on 4 vCPUs (AMD EPYC 9R45).", "r²SCAN single point with band energies, 2 runs (68 atoms, 12 k-points): 26 s (bands at 22 k-points) and 45 s (bands at 58 k-points) on 16 vCPUs (AMD EPYC).", "Together these used 89 vCPU-minutes and 3 s of an H100."]}}